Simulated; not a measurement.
{"formula": "La7Zn3N2", "space_group": "Cmmm", "property": "electric field gradients and quadrupole couplings", "method": {"name": "r²SCAN", "program": "dft", "known_error": "In our tests on 74 crystals, 83 quadrupole couplings of various elements lay typically 10% from the measured ones, and within 25% four times in five, though small ones can be far off."}, "notes": ["The gradients are for atoms at rest. Vzz is the tensor's principal value of largest size. A coupling is the size of eQVzz/h, for the isotope's tabulated quadrupole moment Q (Stone, IAEA, INDC(NDS)-0833, 2021). A site's number counts its element's sites in the structure's order."], "caution": "Some of these results are doubtful; see the notes after them.", "values": {"sites": {"La1": {"Vzz_1e21_V_per_m2": -25.2, "asymmetry": 0.23, "isotope": "139La", "quadrupole_coupling_size_MHz": 126, "highest_NQR_line_MHz": 26.8}, "La2": {"Vzz_1e21_V_per_m2": 15.5, "asymmetry": 0.81, "isotope": "139La", "quadrupole_coupling_size_MHz": 77.2, "highest_NQR_line_MHz": 15.4}, "La3": {"Vzz_1e21_V_per_m2": -24.7, "asymmetry": 0.21, "isotope": "139La", "quadrupole_coupling_size_MHz": 123, "highest_NQR_line_MHz": 26.3}, "La4": {"Vzz_1e21_V_per_m2": -33.0, "asymmetry": 0.09, "isotope": "139La", "quadrupole_coupling_size_MHz": 164, "highest_NQR_line_MHz": 35.1}, "Zn1": {"Vzz_1e21_V_per_m2": null}, "Zn2": {"Vzz_1e21_V_per_m2": -3.11, "asymmetry": 0.36, "isotope": "67Zn", "quadrupole_coupling_size_MHz": 9.17, "highest_NQR_line_MHz": 2.68}, "N": {"Vzz_1e21_V_per_m2": -0.68, "asymmetry": 0.56, "Vzz_axis": "along c (towards a neighbouring La)", "isotope": "14N", "quadrupole_coupling_size_MHz": 0.335, "highest_NQR_line_MHz": 0.298}}}, "structure": {"cell": {"a": 5.087, "b": 24.334, "c": 5.035}, "sites": [["La", "2a", 0, 0, 0], ["La", "4i", 0, 0.2071, 0], ["La", "4i", 0, 0.3998, 0], ["La", "4j", 0, 0.1053, 0.5], ["Zn", "2c", 0.5, 0, 0.5], ["Zn", "4j", 0, 0.2992, 0.5], ["N", "4i", 0, 0.106, 0]], "relaxed_in": "r²SCAN", "starting_structure": "a calculated one from the Alexandria database"}, "ground_state": {"method": "r²SCAN", "program": "dft", "energy_above_hull_meV_per_atom": 75, "magnetic_order": "none"}, "notes_on_the_results": {"notes": ["In 10²¹ V/m², Vzz comes out as +0.1 (asymmetry 0.07) at Zn1. That isn't given as a value, since it changes much with the k-points.", "By Löwdin's projections, N's p orbital along the axis of Vzz holds 1.38 electrons, and the two across it 1.35 each on average. These counts move charge from anions to cations, so they compare only between sites with like neighbours, and to about 0.03 electron. In our tests an imbalance of under 0.2 electron followed the gradient poorly.", "At La1, La2, La3, La4 and Zn2, a coarser mesh of k-points may change the gradient by up to a quarter, or by 0.04 × 10²¹ V/m² where it is small.", "Where the asymmetry is near 1, Vzz's sign and axis say little."]}, "run_times": {"this_property": ["r²SCAN single point with electric field gradients, 2 runs (12 atoms): 15 s (280 k-points) and 20 s (640 k-points) on 16 vCPUs (AMD EPYC).", "r²SCAN single point (12 atoms, 280 k-points): 19 s on 16 vCPUs (AMD EPYC).", "Together these used 14 vCPU-minutes."]}}